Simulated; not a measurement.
{"formula": "SrCoIrAs2", "space_group": "I-4m2", "property": "magnetic moments under pressure", "method": {"name": "r²SCAN, from cells of slightly less and more volume with the shape and atoms relaxed, at 0 K", "program": "dft", "known_error": "In our tests of r²SCAN on three strongly magnetic metals, the net moment's fall with pressure was within 12% of the measured one in two of them, but three times too small in YFe₂, and in 29 crystals whose d ln m/d ln V was 1 or more, another meta-GGA found no magnetic order in half, and typically differed by a factor of two in the rest."}, "notes": ["The values leave out spin–orbit coupling.", "The remaining notes are on the crystal's structure and ground state.", "r²SCAN puts the magnetic metals Cr, Fe and Co too low in energy beside many of their compounds, so one that has been made can seem unstable, most of all where that element is among its competing phases.", "r²SCAN can give a metal moments that are too large, or that the real one lacks, and can choose the wrong order."], "structure": {"cell": {"a": 4.084, "c": 11.694}, "sites": [["Sr", "2a", 0, 0, 0], ["Co", "2c", 0, 0.5, 0.25], ["Ir", "2d", 0, 0.5, 0.75], ["As", "4e", 0, 0, 0.3584]], "relaxed_in": "r²SCAN", "starting_structure": "a calculated one from the Alexandria database"}, "values": {"log_moment_slope_with_log_volume": 1.11, "hydrostatic_bulk_modulus_GPa": 75.7}, "ground_state": {"method": "r²SCAN", "program": "dft", "energy_above_hull_meV_per_atom": 50, "magnetic_order": "antiferromagnetic"}, "notes_on_the_results": {"notes": ["With 2% less and more volume (steps of 0.02 in ln V), and the shape and atoms relaxed, in the same magnetic order, the pressure changes by +1.57 and −1.46 GPa, which is a bulk modulus of 75.7 GPa. Each 1% of volume changes a by 0.24% and c by 0.53%.", "The integral of the spin density's size, which is 0.36 μB per atom, changes by −2.28% when squeezed and by +2.17% when stretched, so d ln m/d ln V is 1.11."]}, "run_times": {"this_property": ["r²SCAN relaxation in a fixed cell, 6 runs (10 atoms, 560 k-points, spin-polarised): from 30 s (1 step) to 37 s (3 steps) on 16 vCPUs, summing to 3.3 min."]}}